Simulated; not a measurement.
{"formula": "Ca2MgBiSb", "space_group": "Cmc2_1", "property": "refractive index and optical absorption", "method": {"name": "r²SCAN+rVV10 by independent particles, moved to HSE06's gap, without excitons, local fields, phonons or spin–orbit coupling", "program": "dft", "known_error": "In our tests on 54 crystals with direct gaps over 1.2 eV, it missed the refractive index measured below the gap by 3% on average, while Abbe numbers were about a quarter too high, and absorption near the edge was often only half the measured."}, "notes": ["If p, d or f levels of Bi and Sb form a band edge, spin–orbit coupling mixes them, which can brighten a weak or forbidden transition, though not one that parity forbids, and can shrink the spread between polarisations.", "The onsets share the error of HSE06's gap. In our tests on 56 compounds of Tl, Pb or Bi, HSE06 without spin–orbit coupling missed the measured gap by 0.5 eV on average, and was usually too wide.", "Coordinates of k are in the reciprocal axes of the conventional cell.", "The remaining notes are on the crystal's structure and ground state.", "The ground state's two gaps alone don't show whether spin–orbit coupling has inverted the bands.", "Without spin–orbit coupling, the gap in r²SCAN+rVV10 of a compound of Pb, Bi or Po can be far wider than the real one, as it is in PbTe and Bi₂Te₃.", "With spin–orbit coupling a gap in r²SCAN+rVV10 is usually too narrow, unless the bands are inverted, so it needn't be nearer the real one than the gap without."], "caution": "Some of these results are doubtful; see the notes after them.", "structure": {"cell": {"a": 4.685, "b": 17.576, "c": 7.301}, "sites": [["Ca", "4a", 0, 0.0218, 0], ["Ca", "4a", 0, 0.1953, 0.3023], ["Mg", "4a", 0, 0.4012, 0.1681], ["Bi", "4a", 0, 0.1784, 0.777], ["Sb", "4a", 0, 0.4356, 0.7814]], "relaxed_in": "r²SCAN+rVV10", "starting_structure": "a calculated one from the Open Quantum Materials Database"}, "values": {"refractive_index_at_long_wavelengths": 3.21, "electronic_permittivity": 10.3, "refractive_index_at_589_nm": 4.1, "refractive_index_at_589_nm_by_polarisation": {"along a": 4.08, "along b": 4.27, "along c": 3.94}, "birefringence_at_long_wavelengths": 0.09, "birefringence_at_589_nm": 0.327, "abbe_number": null, "onset_of_direct_absorption_at_1_per_μm_eV": 1.54, "onset_above_band_gap_eV": 0.84, "onset_of_direct_absorption_at_10_per_μm_eV": 2.29, "direct_absorption_at_589_nm_per_μm": 5.4, "efficiency_of_an_ideal_solar_cell_0.5_μm_thick_by_direct_absorption_percent": 12.4}, "ground_state": {"method": "r²SCAN+rVV10", "program": "dft", "energy_above_hull_meV_per_atom": 0, "magnetic_order": "none"}, "notes_on_the_results": {"notes": ["Every transition is moved up by 0.19 eV, which makes the least direct gap 1.09 eV, as in HSE06. The band gap in HSE06 is 0.71 eV, and without phonons nothing is absorbed between the two.", "The transition across r²SCAN+rVV10's least direct gap, at a point near k = (0, 0.36, 0), is weak: its Kane energy 2|p|²/m is 0.19 eV, as a mean over polarisations (0.00 along a, 0.12 along b and 0.43 along c). The first transition at that point whose mean Kane energy is 1 eV or more lies 1.04 eV higher.", "Direct absorption that is under 1 per μm, but can still matter in a thick piece, begins at the least direct gap of 1.09 eV.", "Some polarisation reaches 1 per μm at 1.19 eV, and at 1.59 eV all of them do, a spread of 0.40 eV. By axis, it is first reached at 1.59 eV along a, 1.59 eV along b and 1.19 eV along c. In between, the strongest absorption falls back to 1.2 per μm, at 1.45 eV.", "Up to 8 eV, the mean ε₂, smoothed, has a peak of 20 at 3.4 eV.", "Light of 589 nm lies above the direct gap, so the index there is the real part of a complex one, which we haven't tested and which can change fast with the wavelength. The mean index rises by 0.7504 from 656 to 486 nm, for an Abbe number of 4.1, which doesn't count, since the crystal absorbs at or near those wavelengths.", "Sunlight (AM1.5G) offers 60.4 mA/cm² above the band gap of 0.71 eV, of which a film 500 nm thick on a mirror, with no reflection at its front, absorbs 32.4 by direct transitions. With only the radiative loss of a perfect absorber with that gap, a film's efficiency would be 12.4%. With so indirect a gap a real film also absorbs with a phonon's help, as silicon does, and could be far more efficient.", "Spin–orbit coupling, which is left out, narrows the least direct gap by 0.29 eV, and may move the onsets by as much. The absorption at 589 nm could then be much stronger. A solar cell's efficiency could be far from this one.", "Spin–orbit coupling may invert these bands, which would make this spectrum's edge false."]}, "run_times": {"this_property": ["HSE06 single point with band energies (10 atoms, 48 k-points, bands at 2 k-points): 28 s on 16 vCPUs (AMD EPYC).", "r²SCAN+rVV10 single point with independent-particle optics, 2 runs (10 atoms, 144 k-points): 53 s (1 k-point for the optics, 37 empty bands) and 8.7 min (73 empty bands) on 4 vCPUs (AMD EPYC).", "Together these used 46 vCPU-minutes."]}}